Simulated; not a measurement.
{"material": "amorphous SiO₂/largely crystalline HfO₂ with an oxide layer of B, at 10.9×10¹⁴ cations/cm²", "family": "thinner and thicker dipole layers between amorphous silica and largely crystalline hafnia", "design": {"dopant": "B", "codopant": null, "share": 50, "cations": 12}, "added_cations_1e14_per_cm2": {"B": 10.88}, "method": "Learned potentials made this structure. NEP89 quenched the two films, and PET-MAD relaxed them, and then, with every mass set to 25 u, melted the middle of the stack at 5000 K, held it at 3200 K for 4.5 ps, cooled it to 1400 K in 9 ps and then to 100 K, and relaxed it. r²SCAN at 500 eV (PAW, Γ point, dipole correction) then relaxed it for up to 12 steps, towards 0.12 eV/Å. Atoms tagged 0 stayed where the potentials put them, and those tagged 2 moved as one body. The undoped stacks' and crystalline oxides' values were calculated beforehand in the DFT code, with the same PAW files. A threshold shift is the vacuum step of a blank, which is the same stack with a layer of HfO₂, less this stack's. The blank's layer has as many cations as this one. What HSE06 adds to the blank is taken from a blank with eight. No cell was tested for whether bonds still join the silica to the hafnia.", "check_against_measurements": "At this dose the method failed its check. With La, Al and Y, mean shifts from the blank were 0.37 V off, where predicting no shift gives 0.29, though the three came out in the measured order. From the stack with no layer, which wasn't the check's zero, they were 0.20 V off. The measured values were interpolated or scaled from other doses, and the other elements and quantities are unchecked at this one. No measured shift was compared for B.", "limits": "There is no silicon channel, gate metal or fixed charge, and the layer was put at the interface by hand. The potentials have no explicit long-range electrostatics. PET-MAD's energies favour large dipoles more than r²SCAN's do, so it probably exaggerates differences between layers. The slab's free faces can set its gap. The melt's height is fixed by an assumed volume for each oxide, which the added thickness mostly repeats.", "note": "This is one small glass. Its step scatters from glass to glass by 0.6 to 1.2 V, depending on the layer, so only the mean of many is a prediction. A state's shares are as the DFT code divides it among the atoms, and another division would give other shares.", "zero_of_the_shifts": "The blank only adds HfO₂ to HfO₂, which should shift nothing, yet its vacuum step lies 0.41 ± 0.05 V from that of the stack with no layer, for an unknown cause. So the zero of these shifts is unsure by about that much, and those from the blank were mostly more negative than the measured ones. This layer's mean shift is negative from the blank and positive from the stack with no layer, so the calculation doesn't show which way it moves a threshold.", "threshold_shift_of_all_cells_V": {"mean": -0.184, "standard_error": 0.105, "cells": 127, "mean_from_the_stack_with_no_layer": 0.22}, "r2SCAN": {"vacuum_step_hafnia_less_silica_eV": -1.051, "slab_gap_eV": 4.053, "highest_filled_state_shares": {"O": 0.96, "Si": 0.0, "Hf": 0.04, "B": 0.0}, "lowest_empty_state_shares": {"O": 0.37, "Si": 0.0, "Hf": 0.61, "B": 0.02}, "threshold_shift_V": -0.697, "largest_force_left_eV_per_angstrom": 0.087, "dopants": {"B": {"effective_coordination_number": 2.98, "oxygen_bond_angstrom": 1.367, "share_of_its_oxygens_on_Si": 0.41, "share_of_its_oxygens_on_Hf": 0.38}}, "Si_O_Si_bridges": 39, "oxygens_on_one_Si": 18, "O_O_bonds": 0}, "structure_from_the_learned_potentials": {"cell_angstrom": [10.5, 10.5, 30.0], "elements": "O Si O O O Si Si Si Si O O Si O O O O Si O O O O O O Si O Si O O O O O Si O O O O Si O O Si O O Si O Si Si O O O Si Si Si Si O Si Si O Si O O O Si Si O O O O O O O O O O Hf O O O Hf Hf Hf O O O Hf O O O O Hf Hf Hf Hf O Hf Hf O O O O O Hf Hf O O O Hf Hf Hf O O O O O O O Hf O O O O O O O Hf O O Hf Hf Hf O O Hf O O O O Hf O O O O O O Hf O O O O O B O B O O O B B B B B O O B O B B O O O B O B O O", "tags": "100111011111110000011000110101110111101010111000010100011101000001110001222211122121211111112122112221212221222211121112211212122111221122112212111111111111111111111111111111", "positions_angstrom": [[6.146, 2.796, 12.522], [4.524, 10.298, 5.963], [1.972, 4.996, 6.509], [3.236, 10.478, 9.915], [2.186, 4.999, 13.792], [2.084, 4.063, 12.478], [3.104, 3.962, 7.079], [9.518, 7.304, 12.365], [9.736, 10.036, 13.787], [1.258, 8.723, 9.994], [7.472, 4.465, 10.998], [1.977, 9.917, 10.795], [3.257, 2.902, 12.578], [4.682, 3.966, 10.695], [4.598, 0.019, 7.601], [3.506, 0.895, 5.3], [0.924, 6.164, 6.974], [7.426, 4.479, 6.356], [9.435, 8.549, 8.673], [0.653, 3.366, 12.549], [9.166, 0.406, 12.532], [1.912, 10.171, 6.904], [0.801, 6.593, 8.543], [9.848, 1.529, 6.307], [2.59, 9.485, 12.198], [1.59, 6.829, 18.597], [3.828, 8.836, 5.739], [9.662, 2.452, 10.94], [4.62, 3.964, 6.412], [1.831, 5.46, 17.829], [4.201, 6.478, 10.015], [0.108, 7.723, 9.491], [3.237, 8.404, 8.257], [5.551, 4.363, 15.416], [9.942, 6.002, 13.229], [5.664, 7.55, 11.781], [4.714, 3.53, 12.239], [7.57, 10.186, 7.556], [0.671, 0.182, 14.231], [2.565, 8.672, 6.783], [10.098, 8.59, 13.151], [9.697, 3.078, 6.714], [7.416, 3.878, 12.501], [5.391, 8.823, 9.55], [5.567, 7.328, 10.178], [2.15, 1.126, 6.183], [9.974, 0.565, 7.62], [9.91, 5.659, 6.59], [6.497, 2.114, 6.943], [3.592, 4.991, 10.056], [7.138, 0.727, 6.373], [9.746, 0.844, 11.074], [8.919, 4.444, 7.062], [8.658, 4.427, 8.68], [4.135, 9.626, 8.886], [7.276, 4.916, 9.459], [3.429, 3.506, 16.063], [2.294, 6.392, 14.615], [6.092, 4.233, 8.558], [0.829, 0.527, 10.977], [2.488, 2.455, 7.078], [8.942, 10.105, 8.438], [6.124, 3.7, 7.015], [1.508, 7.546, 6.3], [8.492, 1.073, 5.528], [6.833, 6.502, 9.537], [8.811, 0.193, 9.936], [10.022, 7.058, 10.848], [3.309, 4.565, 8.544], [6.03, 0.002, 5.427], [0.724, 1.404, 5.45], [2.316, 4.892, 11.084], [3.663, 2.715, 22.882], [5.413, 3.832, 23.164], [0.167, 5.242, 22.682], [5.407, 5.203, 24.632], [10.086, 9.901, 18.608], [8.236, 2.586, 19.565], [4.544, 7.35, 17.187], [7.166, 1.249, 24.273], [7.164, 10.492, 22.691], [7.067, 7.517, 19.892], [1.912, 10.452, 24.645], [7.193, 5.649, 20.645], [7.161, 7.966, 22.874], [8.468, 6.026, 17.598], [1.454, 6.512, 20.191], [0.094, 7.195, 18.038], [3.712, 4.708, 20.485], [6.446, 9.699, 19.397], [9.024, 7.913, 19.186], [3.649, 8.401, 20.196], [3.652, 5.243, 22.682], [10.398, 5.246, 17.067], [8.917, 3.83, 23.166], [8.91, 5.205, 24.634], [4.24, 6.521, 19.946], [5.561, 4.282, 21.065], [8.919, 10.453, 24.643], [5.414, 10.453, 24.646], [5.411, 9.083, 23.174], [0.436, 2.102, 18.093], [3.66, 10.491, 22.69], [7.176, 1.034, 19.935], [0.166, 2.716, 22.884], [3.657, 6.494, 24.267], [1.914, 3.833, 23.17], [0.157, 4.932, 20.596], [0.165, 10.493, 22.686], [0.16, 7.967, 22.877], [5.417, 2.396, 24.693], [1.906, 7.646, 24.697], [10.113, 1.723, 20.044], [6.559, 0.448, 17.425], [7.224, 4.488, 18.9], [3.665, 1.246, 24.273], [7.813, 8.972, 17.994], [8.765, 3.939, 21.054], [4.53, 1.197, 18.32], [1.916, 2.395, 24.7], [5.412, 7.643, 24.695], [9.167, 6.31, 20.452], [10.208, 4.006, 18.75], [7.159, 6.496, 24.262], [6.046, 6.086, 17.531], [7.156, 5.242, 22.678], [8.657, 0.037, 17.008], [8.912, 9.084, 23.17], [0.166, 1.244, 24.274], [1.899, 9.306, 20.875], [4.829, 8.91, 18.569], [0.168, 10.33, 20.514], [7.168, 2.716, 22.879], [8.907, 7.645, 24.694], [7.934, 7.448, 12.253], [2.222, 1.548, 18.756], [1.91, 9.084, 23.17], [3.659, 7.966, 22.883], [8.829, 1.954, 17.729], [2.689, 7.954, 18.294], [1.91, 5.204, 24.644], [8.915, 2.396, 24.7], [0.226, 0.806, 16.478], [0.16, 6.497, 24.267], [1.102, 3.372, 16.613], [5.272, 9.222, 21.016], [0.738, 6.406, 15.264], [8.845, 3.32, 12.948], [2.426, 7.589, 13.547], [2.233, 2.871, 15.974], [2.121, 1.68, 15.312], [9.903, 3.086, 12.128], [4.773, 4.857, 13.212], [9.572, 4.821, 15.295], [9.154, 9.11, 20.899], [0.99, 0.887, 15.337], [4.781, 3.368, 15.965], [3.507, 2.056, 18.729], [3.116, 8.711, 13.176], [6.675, 7.691, 12.672], [3.378, 6.527, 15.778], [8.761, 10.036, 15.085], [5.518, 1.32, 17.367], [7.053, 4.958, 13.677], [5.283, 8.569, 14.521], [5.776, 4.781, 14.151], [5.494, 2.295, 16.41], [6.429, 8.061, 13.96], [4.288, 9.096, 13.743], [10.198, 5.709, 14.525], [1.878, 3.961, 21.058], [7.228, 5.532, 17.893], [3.788, 3.328, 19.076], [5.21, 8.591, 15.871]]}, "structure_after_r2SCAN": {"cell_angstrom": [10.5, 10.5, 30.0], "elements": "O Si O O O Si Si Si Si O O Si O O O O Si O O O O O O Si O Si O O O O O Si O O O O Si O O Si O O Si O Si Si O O O Si Si Si Si O Si Si O Si O O O Si Si O O O O O O O O O O Hf O O O Hf Hf Hf O O O Hf O O O O Hf Hf Hf Hf O Hf Hf O O O O O Hf Hf O O O Hf Hf Hf O O O O O O O Hf O O O O O O O Hf O O Hf Hf Hf O O Hf O O O O Hf O O O O O O Hf O O O O O B O B O O O B B B B B O O B O B B O O O B O B O O", "tags": "100111011111110000011000110101110111101010111000010100011101000001110001222211122121211111112122112221212221222211121112211212122111221122112212111111111111111111111111111111", "positions_angstrom": [[6.153, 2.838, 12.527], [4.524, 10.298, 5.963], [1.972, 4.996, 6.509], [3.228, 10.494, 9.89], [2.181, 5.012, 13.788], [2.081, 4.071, 12.478], [3.104, 3.962, 7.079], [9.513, 7.357, 12.354], [9.755, 10.088, 13.775], [1.263, 8.742, 9.973], [7.485, 4.49, 10.992], [1.967, 9.946, 10.77], [3.265, 2.928, 12.58], [4.686, 4.001, 10.708], [4.598, 0.019, 7.601], [3.506, 0.895, 5.3], [0.924, 6.164, 6.974], [7.426, 4.479, 6.356], [9.435, 8.549, 8.673], [0.653, 3.37, 12.543], [9.176, 0.45, 12.523], [1.912, 10.171, 6.904], [0.801, 6.593, 8.543], [9.848, 1.529, 6.307], [2.583, 9.537, 12.179], [1.637, 6.921, 18.557], [3.828, 8.836, 5.739], [9.65, 2.482, 10.933], [4.62, 3.964, 6.412], [1.882, 5.579, 17.749], [4.183, 6.489, 9.999], [0.116, 7.734, 9.486], [3.237, 8.404, 8.257], [5.584, 4.45, 15.43], [9.919, 6.051, 13.21], [5.657, 7.521, 11.774], [4.72, 3.565, 12.252], [7.57, 10.186, 7.556], [0.69, 0.239, 14.206], [2.565, 8.672, 6.783], [10.103, 8.636, 13.146], [9.697, 3.078, 6.714], [7.419, 3.916, 12.498], [5.385, 8.828, 9.56], [5.557, 7.323, 10.169], [2.15, 1.126, 6.183], [9.974, 0.565, 7.62], [9.91, 5.659, 6.59], [6.497, 2.114, 6.943], [3.583, 5.0, 10.054], [7.138, 0.727, 6.373], [9.74, 0.876, 11.058], [8.919, 4.444, 7.062], [8.658, 4.427, 8.68], [4.135, 9.626, 8.886], [7.275, 4.922, 9.452], [3.452, 3.576, 16.027], [2.311, 6.436, 14.56], [6.092, 4.233, 8.558], [0.818, 0.555, 10.939], [2.488, 2.455, 7.078], [8.942, 10.105, 8.438], [6.124, 3.7, 7.015], [1.508, 7.546, 6.3], [8.492, 1.073, 5.528], [6.824, 6.507, 9.52], [8.802, 0.207, 9.932], [10.029, 7.091, 10.846], [3.309, 4.565, 8.544], [6.03, 0.002, 5.427], [0.724, 1.404, 5.45], [2.305, 4.894, 11.078], [3.711, 2.819, 22.879], [5.461, 3.935, 23.161], [0.215, 5.345, 22.679], [5.455, 5.306, 24.63], [10.159, 10.041, 18.612], [8.27, 2.687, 19.542], [4.57, 7.453, 17.151], [7.214, 1.352, 24.27], [7.212, 10.596, 22.688], [7.131, 7.621, 19.9], [1.96, 10.556, 24.642], [7.247, 5.744, 20.644], [7.209, 8.069, 22.871], [8.512, 6.126, 17.573], [1.493, 6.57, 20.142], [0.142, 7.31, 18.01], [3.767, 4.803, 20.492], [6.502, 9.776, 19.399], [9.098, 8.014, 19.201], [3.694, 8.504, 20.181], [3.7, 5.346, 22.679], [10.429, 5.345, 17.052], [8.965, 3.934, 23.164], [8.958, 5.309, 24.631], [4.284, 6.621, 19.98], [5.615, 4.373, 21.059], [8.967, 10.556, 24.64], [5.462, 10.557, 24.644], [5.459, 9.187, 23.171], [0.48, 2.174, 18.077], [3.708, 10.595, 22.687], [7.244, 1.125, 19.916], [0.214, 2.819, 22.881], [3.705, 6.597, 24.264], [1.962, 3.936, 23.167], [0.201, 5.002, 20.59], [0.213, 10.597, 22.683], [0.208, 8.071, 22.874], [5.465, 2.499, 24.69], [1.954, 7.75, 24.694], [10.156, 1.844, 20.033], [6.601, 0.535, 17.415], [7.264, 4.599, 18.882], [3.713, 1.35, 24.27], [7.89, 9.067, 18.005], [8.8, 4.034, 21.045], [4.586, 1.301, 18.339], [1.964, 2.499, 24.697], [5.46, 7.747, 24.692], [9.223, 6.395, 20.435], [10.267, 4.099, 18.734], [7.207, 6.6, 24.26], [6.083, 6.207, 17.519], [7.204, 5.345, 22.675], [8.698, 0.128, 16.996], [8.96, 9.187, 23.167], [0.214, 1.348, 24.271], [1.941, 9.403, 20.867], [4.898, 8.982, 18.551], [0.223, 10.454, 20.518], [7.216, 2.82, 22.876], [8.955, 7.749, 24.691], [7.934, 7.53, 12.217], [2.274, 1.66, 18.746], [1.958, 9.187, 23.167], [3.707, 8.07, 22.88], [8.877, 2.038, 17.719], [2.746, 8.044, 18.286], [1.958, 5.307, 24.641], [8.963, 2.5, 24.697], [0.26, 0.879, 16.453], [0.208, 6.601, 24.264], [1.128, 3.447, 16.592], [5.315, 9.321, 21.001], [0.759, 6.484, 15.211], [8.845, 3.35, 12.95], [2.432, 7.571, 13.423], [2.251, 2.949, 15.942], [2.132, 1.762, 15.271], [9.898, 3.11, 12.126], [4.775, 4.882, 13.231], [9.594, 4.894, 15.29], [9.22, 9.215, 20.896], [1.012, 0.956, 15.307], [4.804, 3.446, 15.959], [3.559, 2.164, 18.725], [3.106, 8.722, 13.125], [6.669, 7.717, 12.652], [3.413, 6.643, 15.701], [8.79, 10.101, 15.078], [5.555, 1.403, 17.362], [7.058, 5.02, 13.65], [5.28, 8.62, 14.501], [5.794, 4.842, 14.154], [5.51, 2.366, 16.395], [6.421, 8.098, 13.937], [4.254, 9.101, 13.739], [10.206, 5.775, 14.505], [1.93, 4.06, 21.061], [7.267, 5.649, 17.878], [3.837, 3.441, 19.061], [5.245, 8.705, 15.854]]}, "run_times": ["melt and quench of 2 cells with the learned potential PET-MAD, 64 runs (174 atoms): 2,327 to 4,877 s each on 4 vCPUs (AMD EPYC, Intel Xeon).", "r²SCAN relaxation, 128 runs (174 atoms): 106 to 581 s each on 16 vCPUs (AMD EPYC, Intel Xeon).", "HSE06 single point, 4 runs (174 atoms): 406 to 969 s each on 16 vCPUs (AMD EPYC, Intel Xeon)."]}